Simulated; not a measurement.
{"formula": "Na3AgZr2Se6", "space_group": "C2/m", "property": "refractive index and optical absorption", "method": {"name": "r²SCAN by independent particles, moved to HSE06's gap, without excitons, local fields, phonons or spin–orbit coupling", "program": "dft", "known_error": "In our tests on 54 crystals with direct gaps over 1.2 eV, it missed the refractive index measured below the gap by 3% on average, while Abbe numbers were about a quarter too high, and absorption near the edge was often only half the measured."}, "notes": ["The onsets share the error of HSE06's gap. In our tests on nine compounds of Cu with an early transition metal, HSE06 was usually too wide, by 0.3 eV on average, and in two such oxides of Ag it was within 0.25.", "Coordinates of k are in the reciprocal axes of the conventional cell.", "The remaining notes are on the crystal's structure and ground state.", "r²SCAN puts Cu's and Ag's filled d levels too high, so such a compound's gap is typically 0.6 to 1.1 eV too narrow, and can close."], "values": {"refractive_index_at_long_wavelengths": 2.73, "electronic_permittivity": 7.47, "refractive_index_at_589_nm": 3.66, "refractive_index_at_589_nm_by_polarisation": {"perpendicular to the ab plane": 2.9, "along a": 3.95, "along b": 4.03}, "birefringence_at_long_wavelengths": 0.306, "birefringence_at_589_nm": 1.134, "abbe_number": null, "onset_of_direct_absorption_at_1_per_μm_eV": 1.99, "onset_above_band_gap_eV": 0.25, "onset_of_direct_absorption_at_10_per_μm_eV": 2.14, "direct_absorption_at_589_nm_per_μm": 6.3, "efficiency_of_an_ideal_solar_cell_0.5_μm_thick_by_direct_absorption_percent": 19.7}, "structure": {"cell": {"a": 6.901, "b": 11.968, "c": 7.247, "beta": 108.62}, "sites": [["Na", "2a", 0, 0, 0], ["Na", "4g", 0, 0.3424, 0], ["Ag", "2d", 0, 0.5, 0.5], ["Zr", "4h", 0, 0.1687, 0.5], ["Se", "4i", 0.2198, 0, 0.7228], ["Se", "8j", 0.2462, 0.178, 0.2745]], "relaxed_in": "r²SCAN", "starting_structure": "a calculated one from the Alexandria database"}, "ground_state": {"method": "r²SCAN", "program": "dft", "energy_above_hull_meV_per_atom": 18, "magnetic_order": "none"}, "notes_on_the_results": {"notes": ["Every transition is moved up by 0.48 eV, which makes the least direct gap 1.74 eV, as in HSE06. That is also its band gap.", "The transition across r²SCAN's least direct gap, at the zone-boundary point k = (0, 1, 0), is forbidden or nearly so: its Kane energy 2|p|²/m is under 0.01 eV. The first transition at that point whose mean Kane energy is 1 eV or more lies 1.63 eV higher.", "Some polarisation reaches 1 per μm at 1.98 eV, and at 2.08 eV all of them do, a spread of 0.11 eV. The first polarisation lies along a and the last perpendicular to the ab plane, 86° apart.", "Up to 9 eV, the mean ε₂, smoothed by 0.1 eV, has peaks of 6.3 at 2.5 eV, 8.2 at 3.5 eV, 7.9 at 5.1 eV and 8.1 at 6.3 eV.", "Light of 589 nm lies above the direct gap, so the index there is the real part of a complex one, which we haven't tested and which can change fast with the wavelength. The mean index doesn't rise from 656 nm to 486, where it is 3.23 and 2.92, so it has no Abbe number.", "Sunlight (AM1.5G) offers 21.5 mA/cm² above the band gap of 1.74 eV, of which a film 500 nm thick on a mirror, with no reflection at its front, absorbs 15.0. With only the radiative loss of a perfect absorber with that gap, a film's efficiency would be 19.7%."]}, "run_times": {"this_property": ["HSE06 single point with band energies (12 atoms, 4×4×4 k-mesh, bands at 2 k-points): 26 s on 16 vCPUs (AMD EPYC).", "r²SCAN single point with independent-particle optics (12 atoms, 4×4×4 k-mesh, 146 bands, k·p interpolation between the k-points): 90 s on 4 vCPUs (Intel Xeon).", "r²SCAN single point with independent-particle optics (12 atoms, 4×4×4 k-mesh, 1 k-point for the optics, 28 empty bands): 25 s on 4 vCPUs (AMD EPYC).", "Together these used 15 vCPU-minutes."]}}